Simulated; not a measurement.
{"formula": "La2RhSe", "space_group": "R-3m", "property": "Bader charges", "method": {"name": "r²SCAN+rVV10, with Bader's analysis of the density", "program": "our DFT code", "known_error": "In our tests on over 100 crystals, our DFT code's and VASP's mean charges of an element differed by 0.01 e in the median, and by about 0.3 e at most, in perchlorates, where our DFT code's match a calculation with all the electrons."}, "notes": ["A Bader charge is not an oxidation state: in a salt it's usually smaller, and in an alloy it also counts how the atoms share the space.", "Our own script averages the atoms' charges, and gives any maximum of the density on a bond between two like atoms of a non-metal or metalloid to those atoms.", "Electrons between the atoms, as in an electride, count as an atom's unless the density has a maximum there."], "values": {"mean_charges_e": {"La": 1.51, "Rh": -1.68, "Se": -1.35}, "mean_basin_volumes_Å3": {"La": 22.8, "Rh": 30.7, "Se": 33.3}}, "structure": {"cell": {"a": 4.159, "c": 21.916}, "sites": [["La", "6c", 0, 0, 0.258], ["Rh", "3a", 0, 0, 0], ["Se", "3b", 0, 0, 0.5]], "relaxed_in": "r²SCAN+rVV10", "starting_structure": "a calculated one from the Alexandria database"}, "ground_state": {"method": "r²SCAN+rVV10", "program": "our DFT code", "energy_above_hull_meV_per_atom": 73, "magnetic_order": "none"}, "run_times": {"this_property": ["Our DFT code, r²SCAN+rVV10 single point with Bader charges (4 atoms, 2,048 k-points): 26 s on 4 vCPUs (AMD EPYC)."]}}